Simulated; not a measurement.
{"formula": "C12H21NO2", "space_group": "Cc", "property": "orbital make-up of the electronic states", "method": {"name": "r²SCAN+rVV10, with Löwdin's projections of the states", "program": "our DFT code", "known_error": "In our tests on 61 crystals, our DFT code and VASP agreed within 0.05 eV on a centre and 1 point on a share nine times in ten, but another choice of orbitals often changes a share by 10 to 60% of itself, and typically moves a centre by 0.1 eV, or by 0.3 for an early metal's d and 0.7 for a metal's p."}, "notes": ["Our DFT code projects the states on free atoms' orbitals, made orthogonal by Löwdin's method, and our own script averages over energy, so counts and shares are approximate.", "A shell's centre is the mean energy of the middle 80% of its filled states, over all its element's atoms, and its marks are the means around their 10% and 90% points. Its count includes its share of the bonds, so a formally empty shell has one too.", "What a shell has below the lowest energy that is counted, as in the 2s bands of N, O and F, is left out, so its count can be short.", "Energies are from the valence-band top, and states are counted down to −12 eV. A shell may have gaps between its marks, so its centre is a mean and needn't be a level. Weight in a distant band can pull a mark far out, and the centre too.", "The shares of the highest filled and the lowest empty state are means over any states that are degenerate with them. Those within 0.3 eV can differ, since a flatter band nearby can outweigh that state.", "The rest of the states lies in shells that aren't named, such as most elements' outer s, or in no orbital, as between the atoms.", "The remaining notes are on the crystal's structure and ground state.", "In a crystal of molecules, the gap in r²SCAN+rVV10 was typically 35 to 45% narrower than by G₀W₀ in our tests."], "structure": {"cell": {"a": 6.698, "b": 20.141, "c": 8.355, "beta": 102.48}, "sites": [["C", "4a", 0, 0.0398, 0], ["C", "4a", 0.0017, 0.1981, 0.752], ["C", "4a", 0.0628, 0.4559, 0.3432], ["C", "4a", 0.0743, 0.1393, 0.2369], ["C", "4a", 0.0805, 0.1391, 0.8624], ["C", "4a", 0.144, 0.3519, 0.1919], ["C", "4a", 0.2004, 0.38, 0.6646], ["C", "4a", 0.2286, 0.4123, 0.2976], ["C", "4a", 0.3149, 0.3205, 0.1215], ["C", "4a", 0.3836, 0.356, 0.5996], ["C", "4a", 0.4171, 0.3952, 0.4417], ["C", "4a", 0.4691, 0.1279, 0.5517], ["H", "4a", -0.012, 0.2717, 0.2201], ["H", "4a", 0.0154, 0.4116, 0.9782], ["H", "4a", 0.0519, 0.1705, 0.3382], ["H", "4a", 0.0577, 0.3684, 0.5791], ["H", "4a", 0.1003, 0.0888, 0.2838], ["H", "4a", 0.1246, 0.2144, 0.6937], ["H", "4a", 0.1299, 0.4929, 0.4343], ["H", "4a", 0.1342, 0.1015, 0.7872], ["H", "4a", 0.212, 0.154, 0.9571], ["H", "4a", 0.2107, 0.1568, 0.1983], ["H", "4a", 0.2011, 0.354, 0.7791], ["H", "4a", 0.2072, 0.4333, 0.6893], ["H", "4a", 0.2411, 0.283, 0.4689], ["H", "4a", 0.2534, 0.2772, 0.0478], ["H", "4a", 0.3007, 0.442, 0.2156], ["H", "4a", 0.3593, 0.357, 0.0385], ["H", "4a", 0.3361, 0.1109, 0.5954], ["H", "4a", 0.4246, 0.1707, 0.4718], ["H", "4a", 0.4674, 0.26, 0.324], ["H", "4a", 0.4795, 0.0175, 0.7355], ["H", "4a", 0.451, 0.0723, 0.8917], ["O", "4a", 0.0657, 0.3048, 0.2939], ["O", "4a", 0.3581, 0.2869, 0.563], ["N", "4a", 0.0618, 0.0122, 0.5433]], "relaxed_in": "r²SCAN+rVV10", "starting_structure": "a measured one from the Crystallography Open Database"}, "values": {"filled_shells": {"C 2p": {"electrons_per_atom": 2.9, "centre_eV": -3.8, "lower_mark_eV": -7.8, "upper_mark_eV": -1.2}, "H 1s": {"electrons_per_atom": 0.7, "centre_eV": -4.39, "lower_mark_eV": -10.0, "upper_mark_eV": -1.6}, "O 2p": {"electrons_per_atom": 4.8, "centre_eV": -3.23, "lower_mark_eV": -7.9, "upper_mark_eV": -0.2}, "N 2p": {"electrons_per_atom": 3.5, "centre_eV": -2.39, "lower_mark_eV": -3.7, "upper_mark_eV": -1.3}}, "shares_within_0.3_eV_of_the_valence_band_top_percent": {"O 2p": 54, "C 2p": 34, "H 1s": 8, "N 2p": 2, "the rest": 3}, "shares_within_0.3_eV_of_the_conduction_band_bottom_percent": {"C 2p": 44, "N 2p": 29, "H 1s": 9, "O 2p": 1, "the rest": 17}, "shares_of_the_highest_filled_state_percent": {"O 2p": 53, "C 2p": 33, "H 1s": 7, "N 2p": 4, "the rest": 3}, "shares_of_the_lowest_empty_state_percent": {"H 1s": 29, "C 2p": 28, "N 2p": 11, "O 2p": 1, "the rest": 31}}, "ground_state": {"method": "r²SCAN+rVV10", "program": "our DFT code", "energy_above_hull_meV_per_atom": 119, "magnetic_order": "none"}, "notes_on_the_results": {"notes": ["The remaining notes are on the crystal's structure and ground state.", "Its volume ends 8% smaller than in the measured structure from which it began. The calculation leaves out thermal and zero-point expansion."]}, "run_times": {"this_property": ["Our DFT code, r²SCAN+rVV10 single point with density of states (72 atoms, 48 k-points, 567-point k-mesh for the density of states): 2.2 min on 16 vCPUs (AMD EPYC)."]}}